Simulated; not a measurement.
{"formula": "SbSiTe3", "space_group": "R-3", "property": "Seebeck coefficient against doping and temperature", "of": {"carriers": "electrons"}, "method": {"name": "Boltzmann equation at a constant relaxation time, on HSE06's bands with spin–orbit coupling, as our own script fitted them to its levels and r²SCAN's", "program": "The DFT code and BoltzTraP2 26.3.1", "known_error": "In our tests on 16 doped crystals with gaps under 1 eV in r²SCAN, it missed 66 measured coefficients by 20 μV/K in the median, and nine in ten by under 70."}, "notes": ["BoltzTraP2 interpolated the bands from 207 k-points that symmetry leaves distinct, and misses further points near the edges by about 1 meV.", "Each mass is that of one parabolic band with as many electrons and the same conductivity or Seebeck coefficient. Those are of the electrons alone, and count the undoped crystal's own among them.", "The values without an axis are for grains of all orientations side by side.", "While one sign of carrier conducts, the coefficient depends on how the relaxation time changes with energy, and not on its length. The second set of values has scattering in proportion to the density of states, which in doped crystals missed measurements by more, nearly always falling short, and sometimes had the wrong sign.", "Doping only moves the Fermi level in the static crystal's bands, which is crude at 10²¹ per cm³. Phonon drag and polarons are left out, and whether the crystal can be so doped or so heated isn't calculated.", "The remaining notes are on the crystal's structure and ground state.", "Without spin–orbit coupling, a narrow gap in r²SCAN+rVV10 of a compound of Sb, Te, Hg or Tl can be too wide as well as too narrow.", "With spin–orbit coupling a gap in r²SCAN+rVV10 is usually too narrow, so it needn't be nearer the real one than the gap without."], "caution": "Some of these results are doubtful; see the notes after them.", "structure": {"cell": {"a": 7.204, "c": 21.642}, "sites": [["Sb", "6c", 0, 0, 0.1666], ["Si", "6c", 0, 0, 0.4468], ["Te", "18f", -0.0001, 0.3321, 0.5904]], "relaxed_in": "r²SCAN+rVV10", "starting_structure": "a calculated one from the Open Quantum Materials Database"}, "values": {"net_doping_per_cm3": [1e+18, 1e+19, 1e+20, 1e+21], "seebeck_coefficient_microvolt_per_K": {"300 K": [-268, -111, -67, -42], "600 K": [-396, -222, -139, -68], "900 K": [-370, -332, -199, -88]}, "seebeck_coefficient_with_scattering_by_density_of_states_microvolt_per_K": {"300 K": [-203, -52, 28, -1], "600 K": [-299, -118, 8, 14], "900 K": [-341, -190, -35, 29]}, "seebeck_coefficient_by_axis_microvolt_per_K": {"a": {"300 K": [-269, -113, -64, -35], "600 K": [-396, -221, -131, -59], "900 K": [-401, -324, -188, -77]}, "c": {"300 K": [-253, -94, -112, -70], "600 K": [-396, -235, -222, -107], "900 K": [-156, -397, -284, -130]}}, "conductivity_over_relaxation_time_1e18_per_ohm_m_s": {"300 K": [0.19, 1.6, 9.3, 52], "600 K": [0.14, 1.3, 8.4, 46], "900 K": [0.14, 0.91, 6.9, 40]}, "conductivity_over_relaxation_time_by_axis_1e18_per_ohm_m_s": {"a": {"300 K": [0.25, 2.2, 13, 63], "600 K": [0.2, 1.8, 11, 56], "900 K": [0.18, 1.2, 9.2, 47]}, "c": {"300 K": [0.05, 0.38, 1.7, 30], "600 K": [0.034, 0.3, 2.2, 28], "900 K": [0.051, 0.26, 2.4, 24]}}, "undoped_seebeck_coefficient_microvolt_per_K": {"600 K": -279, "900 K": -135}, "undoped_seebeck_coefficient_with_scattering_by_density_of_states_microvolt_per_K": {"600 K": -540, "900 K": -342}, "undoped_seebeck_coefficient_by_axis_microvolt_per_K": {"a": {"600 K": -410, "900 K": -226}, "c": {"600 K": 326, "900 K": 238}}, "undoped_conductivity_over_relaxation_time_1e18_per_ohm_m_s": {"600 K": 0.0054, "900 K": 0.088}, "undoped_conductivity_over_relaxation_time_by_axis_1e18_per_ohm_m_s": {"a": {"600 K": 0.0067, "900 K": 0.11}, "c": {"600 K": 0.0029, "900 K": 0.052}}, "undoped_carriers_of_each_sign_per_cm3": {"600 K": 2.8e+16, "900 K": 6e+17}, "fermi_level_above_the_conduction_band_bottom_eV": {"300 K": [-0.01, 0.08, 0.26, 0.46], "600 K": [-0.1, 0.04, 0.22, 0.44], "900 K": [-0.22, -0.05, 0.16, 0.41]}, "conductivity_mass_in_electron_masses": {"300 K": [0.15, 0.18, 0.3, 0.54], "600 K": [0.2, 0.22, 0.34, 0.61], "900 K": [0.3, 0.31, 0.41, 0.71]}, "seebeck_mass_in_electron_masses": {"300 K": [0.17, 0.19, 0.49, 1.4], "600 K": [0.24, 0.27, 0.59, 1.2], "900 K": [0.41, 0.45, 0.68, 1.0]}, "highest_power_factor_over_relaxation_time_1e10_W_per_m_K2_s": {"300 K": 12, "600 K": 29, "900 K": 40}, "doping_at_that_power_factor_per_cm3": {"300 K": 4e+20, "600 K": 5e+20, "900 K": 4e+20}, "seebeck_coefficient_at_that_power_factor_microvolt_per_K": {"300 K": -68, "600 K": -104, "900 K": -134}, "with_a_coefficient_of_at_least_100_microvolt_per_K": {"highest_power_factor_over_relaxation_time_1e10_W_per_m_K2_s": {"300 K": 2.0}, "doping_at_that_power_factor_per_cm3": {"300 K": 8e+18}, "seebeck_coefficient_at_that_power_factor_microvolt_per_K": {"300 K": -121}}, "gap_of_these_bands_eV": 0.66}, "ground_state": {"method": "r²SCAN+rVV10", "program": "dft", "energy_above_hull_meV_per_atom": 0, "magnetic_order": "none"}, "notes_on_the_results": {"notes": ["The bands are r²SCAN's, corrected by a fit to HSE06's own levels at 34 k-points. Near the edges the fit misses a point that is left out of it by about 3 meV, on average.", "The bands have a gap of 0.66 eV, against a gap of 0.51 eV in r²SCAN with spin–orbit coupling.", "Within 0.3 eV of their bottom, the conduction bands have minima at the zone-boundary point k = (0, 0, 1.5) (one valley). Here k is in the reciprocal axes of the conventional cell. Valleys with a barrier of under 15 meV between them count as one.", "The undoped crystal's own electrons and holes change the coefficient by 10 μV/K or more up to 10¹⁸ per cm³ at 900 K, and the second set's often at heavier doping and lower temperature too. Those values hang on the gap, and on giving electrons and holes the same relaxation time.", "The undoped values hang on the gap, and the coefficient above all on the assumption that electrons and holes have the same relaxation time. At 600 K they hold only for a perfect crystal, since a real one's defects can outnumber so few carriers. At 300 K the gap is too wide for the sums to give them.", "The highest power factor is sought among the dopings of 10¹⁷ to 10²¹ per cm³ that give the coefficient the carriers' own sign, and leave the Fermi level within 0.5 eV of the gap. At 300 K its coefficient is under 100 μV/K in size, so the carriers' own conduction of heat would leave a poor thermoelectric."]}, "run_times": {"this_property": ["r²SCAN single point, 2 runs (10 atoms): 11 s (32 k-points) and 14 s (5×5×5 k-mesh) on 4 vCPUs (Intel Xeon).", "r²SCAN single point with band energies, 4 runs (10 atoms, 81 k-points): from 13 s (bands at 38 k-points) to 41 s (bands at 90 k-points) on 4 vCPUs (Intel Xeon), summing to 91 s.", "r²SCAN+SOC single point with band energies, 7 runs (10 atoms, 4×4×4 k-mesh): from 10 s (bands at 4 k-points) to 45 s (bands at 86 k-points) on 16 vCPUs (AMD EPYC), summing to 2.7 min.", "Gaussian-process model of a hybrid's correction to the bands, 3 runs: 1 s each on 4 vCPUs (AMD EPYC), summing to 3 s.", "HSE06+SOC single point with band energies, 2 runs (10 atoms, 16 k-points, light settings): 2.3 min (bands at 12 k-points) and 3.5 min (bands at 18 k-points) on 16 vCPUs (AMD EPYC).", "BoltzTraP2, band interpolation and Boltzmann transport (10 atoms, 7 bands, 207 irreducible k-points): 8 s on 4 vCPUs (AMD EPYC).", "BoltzTraP2, band interpolation and search for valleys (10 atoms, 7 bands, 207 irreducible k-points): 5 s on 4 vCPUs (AMD EPYC).", "Together these used 2.4 vCPU-hours."]}}